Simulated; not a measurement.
{"formula": "Ag2HgSnS4", "space_group": "Pmn2_1", "property": "Seebeck coefficient against doping and temperature", "of": {"carriers": "electrons"}, "method": {"name": "Boltzmann equation at a constant relaxation time, on r²SCAN's bands with spin–orbit coupling and without rVV10", "program": "The DFT code and BoltzTraP2 26.3.1", "known_error": "In our tests on 18 doped crystals with gaps under 1 eV in r²SCAN, it missed 76 measured coefficients by 24 μV/K in the median, and nine in ten by under 100. Our checks add no k-points between the lines that a note describes, so a value can occasionally be off by several times what they show, above all where many bands cross near an edge, as in a supercell."}, "notes": ["The undoped values hang on the gap, and the coefficient above all on the assumption that electrons and holes have the same relaxation time. At 300 K they hold only for a perfect crystal, since a real one's defects can outnumber so few carriers.", "Each mass is that of one parabolic band with as many electrons and the same conductivity or Seebeck coefficient. Those are of the electrons alone, and count the undoped crystal's own among them.", "The values without an axis are for grains of all orientations side by side.", "While one sign of carrier conducts, the coefficient depends on how the relaxation time changes with energy, and not on its length. The second set of values has scattering in proportion to the density of states, which in doped crystals missed measurements by more, nearly always falling short, and sometimes had the wrong sign.", "The highest power factor is sought among the dopings of 10¹⁷ to 10²¹ per cm³ that give the coefficient the carriers' own sign, and leave the Fermi level within 0.5 eV of the gap.", "Doping only moves the Fermi level in the static crystal's bands, which is crude at 10²¹ per cm³. Phonon drag and polarons are left out, and whether the crystal can be so doped or so heated isn't calculated.", "The remaining notes are on the crystal's structure and ground state.", "r²SCAN+rVV10 puts Cu's and Ag's filled d levels too high, so such a compound's gap is typically 0.6 to 1.1 eV too narrow, and can close."], "caution": "Some of these results are doubtful; see the notes after them.", "values": {"net_doping_per_cm3": [1e+18, 1e+19, 1e+20, 1e+21], "seebeck_coefficient_microvolt_per_K": {"300 K": [-200, -70, -24, null], "600 K": [-271, -132, -48, null], "900 K": [-194, -173, -72, null]}, "seebeck_coefficient_with_scattering_by_density_of_states_microvolt_per_K": {"300 K": [null, -27, -1, null], "600 K": [-216, null, -4, null], "900 K": [-181, -102, -9, null]}, "seebeck_coefficient_by_axis_microvolt_per_K": {"a": {"300 K": [null, null, -25, null], "600 K": [null, -130, -49, null], "900 K": [-154, -168, -74, null]}, "b": {"300 K": [-200, -70, -24, null], "600 K": [-280, -133, -48, null], "900 K": [-224, -177, -72, null]}, "c": {"300 K": [-200, -70, -24, null], "600 K": [-277, -132, -47, null], "900 K": [-210, -174, -70, null]}}, "conductivity_over_relaxation_time_1e18_per_ohm_m_s": {"300 K": [0.25, 2.0, 11, null], "600 K": [0.25, 1.8, 11, null], "900 K": [0.66, 1.7, 11, null]}, "conductivity_over_relaxation_time_by_axis_1e18_per_ohm_m_s": {"a": {"300 K": [null, 2.0, 11, null], "600 K": [null, 1.9, 11, null], "900 K": [0.72, 1.8, 11, null]}, "b": {"300 K": [0.23, 1.9, 11, null], "600 K": [0.23, 1.7, 10, null], "900 K": [0.6, 1.6, 10, null]}, "c": {"300 K": [0.26, 2.1, 11, null], "600 K": [0.25, 1.9, 11, null], "900 K": [0.67, 1.8, 11, null]}}, "undoped_seebeck_coefficient_microvolt_per_K": {"300 K": -482, "600 K": -261, "900 K": -184}, "undoped_seebeck_coefficient_with_scattering_by_density_of_states_microvolt_per_K": {"300 K": -620, "600 K": -299, "900 K": -193}, "undoped_seebeck_coefficient_by_axis_microvolt_per_K": {"a": {"300 K": null, "600 K": null, "900 K": -132}, "b": {"300 K": null, "600 K": -313, "900 K": -223}, "c": {"300 K": null, "600 K": -300, "900 K": -205}}, "undoped_conductivity_over_relaxation_time_1e18_per_ohm_m_s": {"300 K": null, "600 K": 0.099, "900 K": 0.59}, "undoped_conductivity_over_relaxation_time_by_axis_1e18_per_ohm_m_s": {"a": {"300 K": null, "600 K": null, "900 K": 0.65}, "b": {"300 K": null, "600 K": 0.087, "900 K": 0.52}, "c": {"300 K": null, "600 K": 0.098, "900 K": 0.59}}, "undoped_carriers_of_each_sign_per_cm3": {"300 K": 3100000000000000.0, "600 K": 4.1e+17, "900 K": 2.9e+18}, "fermi_level_above_the_conduction_band_bottom_eV": {"300 K": [0.02, 0.15, 0.47, null], "600 K": [-0.03, 0.12, 0.46, null], "900 K": [-0.02, 0.09, 0.44, null]}, "conductivity_mass_in_electron_masses": {"300 K": [0.11, 0.14, 0.25, null], "600 K": [0.13, 0.15, 0.26, null], "900 K": [0.16, 0.17, 0.27, null]}, "seebeck_mass_in_electron_masses": {"300 K": [0.096, 0.11, 0.17, null], "600 K": [0.11, 0.12, 0.17, null], "900 K": [0.12, 0.13, 0.18, null]}, "highest_power_factor_over_relaxation_time_1e10_W_per_m_K2_s": {"300 K": 1.1, "600 K": 3.2, "900 K": 5.9}, "doping_at_that_power_factor_per_cm3": {"300 K": 3e+18, "600 K": 1e+19, "900 K": 3e+19}, "seebeck_coefficient_at_that_power_factor_microvolt_per_K": {"300 K": -132, "600 K": -127, "900 K": -116}, "gap_of_these_bands_eV": 0.37}, "structure": {"cell": {"a": 8.003, "b": 7.174, "c": 6.772}, "sites": [["Ag", "4b", 0.2545, 0.1692, 0], ["Hg", "2a", 0, 0.647, 0.0154], ["Sn", "2a", 0, 0.3323, 0.5142], ["S", "2a", 0, 0.3208, 0.158], ["S", "2a", 0, 0.6474, 0.6361], ["S", "4b", 0.243, 0.1636, 0.6296]], "relaxed_in": "r²SCAN+rVV10", "starting_structure": "a calculated one from the Materials Project"}, "ground_state": {"method": "r²SCAN+rVV10", "program": "dft", "energy_above_hull_meV_per_atom": 17, "magnetic_order": "none"}, "notes_on_the_results": {"notes": ["The undoped crystal's own electrons and holes change the coefficient by 10 μV/K or more up to 10¹⁸ per cm³ at 600 K and up to 10¹⁹ at 900 K, and the second set's often at heavier doping and lower temperature too. Those values hang on the gap, and on giving electrons and holes the same relaxation time. r²SCAN usually makes a gap too narrow.", "The bands have a gap of 0.37 eV, against a gap of 0.39 eV without spin–orbit coupling.", "Within 0.3 eV of their bottom, the conduction bands have minima at Γ (one valley).", "The sums count the calculated bands' states within 1.2 eV of the band edges, with BoltzTraP2's limit on the Fermi function's argument (fd._FD_XMAX) set to 60. For the second set, our script finds the mean squared velocity at each energy in bins of 0.005 meV, on up to eight randomly shifted k-meshes.", "BoltzTraP2 interpolated the bands from 526 k-points that symmetry leaves distinct, and misses further points near the edges by about 1 meV. The crystal's lattice planes lie up to 8.0 Å apart, so each k-point near a band edge was put on a line of 12 across the zone, at right angles to those planes. As a check, the sums were repeated with lines of half as many, and with a Fourier series that is smoother from one line to the next, each time with other random shifts. That changes the given tables of Seebeck coefficients and conductivities by 5% or less, with a coefficient's size taken as at least 86 μV/K and at most 500. Any that it changes by over 5%, or doesn't give, is null, as is an axis's coefficient wherever its conductivity is. So is any mass or power factor that rests on one, or itself changes by over 10%, or whose best doping isn't settled.", "A Seebeck coefficient is also null where the Fermi level would lie over 0.5 eV beyond the gap, which wasn't calculated."]}, "run_times": {"this_property": ["r²SCAN single point, 2 runs (16 atoms): 19 s (36 k-points) and 35 s (96 k-points) on 4 vCPUs (AMD EPYC).", "r²SCAN single point with band energies (16 atoms, 72 k-points, bands at 93 k-points): 33 s on 16 vCPUs (AMD EPYC).", "r²SCAN single point with band energies (16 atoms, 72 k-points, bands at 4 k-points): 27 s on 4 vCPUs (AMD EPYC).", "r²SCAN+SOC single point with band energies, 4 runs (16 atoms, 54 k-points): from 40 s (bands at 21 k-points) to 82 s (bands at 65 k-points) on 16 vCPUs (AMD EPYC), summing to 3.6 min.", "r²SCAN+SOC single point with band energies, 2 runs (16 atoms, 54 k-points, bands at 202 k-points): 6.8 to 8.0 min each on 16 vCPUs (Intel Xeon).", "BoltzTraP2, band interpolation and Boltzmann transport, 3 runs (16 atoms, 18 bands): from 16 s (526 irreducible k-points) to 29 s (385 irreducible k-points) on 4 vCPUs (AMD EPYC), summing to 64 s.", "BoltzTraP2, band interpolation and search for valleys (16 atoms, 18 bands, 128 irreducible k-points): 6 s on 4 vCPUs (AMD EPYC).", "Together these used 5.2 vCPU-hours."]}}